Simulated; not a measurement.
{"series": "A radical breaks one of a surface atom's bonds (the etchant: H; the surface: α-quartz SiO₂(0001) with 9.7 F per nm²; the site: 1; the atom's end groups at first: F₂; the atom that the radical attacks: the reacting one; the kind of bond: one to the solid; the earlier steps' gas: HF)", "what_changes": "the number of earlier steps on that atom", "about": "These values are gathered from the members' own records, and the series may have further members that aren't given here. A pair of members is compared in the methods that have both. The methods disagree on it if two put it in opposite orders, each by more than any stated margin, and it's otherwise too close to tell if one is within that margin. Signs are counted likewise. A percentage is null where the mean size is within the margin. Agreement between methods doesn't show that they're right.", "quantities": [{"quantity": "the barrier from the lowest earlier minimum on the surface to the saddle, in eV", "methods_and_checks": ["Plane-wave PAW DFT on slabs in VASP 6.6.1, with no zero-point terms. A learned potential proposed the structures, r²SCAN+rVV10 converged them, and any other method is a single point on those. For five abstractions of H from silanes and germane by H or Br atoms in the gas, whose measured activation energies are 0.03 to 0.22 eV, r²SCAN+rVV10 and HSE06-D3(BJ) gave no barrier, and CCSD(T) on r²SCAN+rVV10's paths was 67% too low, so all missed our mark. The highest step of one atom's removal didn't predict the measured activation energies of eight whole etches of Si and SiO₂, and missed our mark. Three of those, all by halogens or their atoms, had a stage for which no path to a stable product was found, and the other five were off by 0.8 eV on average (about 80%). These checks, and any counts of repeated searches, are from calculations in our DFT code, another code. The quickest 26 of 28 steps that were searched afresh in both codes had the same sort of outcome, though in one a search found only a part of the path. Their r²SCAN+rVV10 barriers and other energies differed by a mean 0.018 eV (under 2%), and by at most 0.05 eV but for two reaction energies (0.13 and 0.28 eV), whose searches probably found different products. The other 2 weren't compared. RPBE has no dispersion term, so can put a state that dispersion binds, as it does a large adsorbed molecule, far too high. The methods' agreement is therefore also counted without it. A value “on a cluster” is a hybrid's on the slab, corrected to the named method on a cluster that is cut from it, and so isn't independent of that hybrid's."], "members": [{"member": "0, (*O)₂SiF₂, bond to *O (a back bond)", "note": "Its own record lists a doubt. DFT also followed a path whose top lies 0.34 eV lower. It was passed over for a side reaction or for its product, so there may be an easier way.", "r²SCAN+rVV10": 2.26, "CCSD(T) on a cluster": 2.79, "HSE06-D3(BJ)": 2.48, "rev-vdW-DF2": 1.92, "RPBE": 1.9, "ωB97M-V on a cluster": 2.56}, {"member": "1, (*O)SiF₃, bond to *O (a back bond)", "note": "Its own record lists a doubt.", "r²SCAN+rVV10": 2.08, "CCSD(T) on a cluster": 2.81, "HSE06-D3(BJ)": 2.47, "rev-vdW-DF2": 1.69, "RPBE": 1.86, "ωB97M-V on a cluster": 2.57}], "agreement": {"margin": 0.03, "all methods but CCSD(T) on a cluster and RPBE and ωB97M-V on a cluster": {"on_each_member's_sign": {"agree": 2, "disagree": 0}, "on_each_pair's_order": {"agree": 0, "disagree": 0, "too_close_to_tell": 1}}, "all methods": {"on_each_member's_sign": {"agree": 2, "disagree": 0}, "on_each_pair's_order": {"agree": 0, "disagree": 0, "too_close_to_tell": 1}}, "HSE06-D3(BJ) against r²SCAN+rVV10": {"on_each_member's_sign": {"agree": 2, "disagree": 0}, "on_each_pair's_order": {"agree": 0, "disagree": 0, "too_close_to_tell": 1}, "mean_difference": 0.305, "mean_absolute_difference_as_percent_of_the_mean_size": 14.1, "mean_absolute_difference_in_changes_between_members_as_percent_of_their_mean_size": 94.4}, "rev-vdW-DF2 against r²SCAN+rVV10": {"on_each_member's_sign": {"agree": 2, "disagree": 0}, "on_each_pair's_order": {"agree": 1, "disagree": 0}, "mean_difference": -0.365, "mean_absolute_difference_as_percent_of_the_mean_size": 16.8, "mean_absolute_difference_in_changes_between_members_as_percent_of_their_mean_size": 27.8}, "CCSD(T) on a cluster against r²SCAN+rVV10": {"on_each_member's_sign": {"agree": 2, "disagree": 0}, "on_each_pair's_order": {"agree": 0, "disagree": 0, "too_close_to_tell": 1}, "mean_difference": 0.63, "mean_absolute_difference_as_percent_of_the_mean_size": 29.0, "mean_absolute_difference_in_changes_between_members_as_percent_of_their_mean_size": 111.1}, "RPBE against r²SCAN+rVV10": {"on_each_member's_sign": {"agree": 2, "disagree": 0}, "on_each_pair's_order": {"agree": 1, "disagree": 0}, "mean_difference": -0.29, "mean_absolute_difference_as_percent_of_the_mean_size": 13.4, "mean_absolute_difference_in_changes_between_members_as_percent_of_their_mean_size": 77.8}, "ωB97M-V on a cluster against r²SCAN+rVV10": {"on_each_member's_sign": {"agree": 2, "disagree": 0}, "on_each_pair's_order": {"agree": 0, "disagree": 0, "too_close_to_tell": 1}, "mean_difference": 0.395, "mean_absolute_difference_as_percent_of_the_mean_size": 18.2, "mean_absolute_difference_in_changes_between_members_as_percent_of_their_mean_size": 105.6}}}, {"quantity": "the largest rise on the whole way from the reactants to the products, any desorption included, in eV", "methods_and_checks": ["Plane-wave PAW DFT on slabs in VASP 6.6.1, with no zero-point terms. A learned potential proposed the structures, r²SCAN+rVV10 converged them, and any other method is a single point on those. For five abstractions of H from silanes and germane by H or Br atoms in the gas, whose measured activation energies are 0.03 to 0.22 eV, r²SCAN+rVV10 and HSE06-D3(BJ) gave no barrier, and CCSD(T) on r²SCAN+rVV10's paths was 67% too low, so all missed our mark. The highest step of one atom's removal didn't predict the measured activation energies of eight whole etches of Si and SiO₂, and missed our mark. Three of those, all by halogens or their atoms, had a stage for which no path to a stable product was found, and the other five were off by 0.8 eV on average (about 80%). These checks, and any counts of repeated searches, are from calculations in our DFT code, another code. The quickest 26 of 28 steps that were searched afresh in both codes had the same sort of outcome, though in one a search found only a part of the path. Their r²SCAN+rVV10 barriers and other energies differed by a mean 0.018 eV (under 2%), and by at most 0.05 eV but for two reaction energies (0.13 and 0.28 eV), whose searches probably found different products. The other 2 weren't compared. RPBE has no dispersion term, so can put a state that dispersion binds, as it does a large adsorbed molecule, far too high. The methods' agreement is therefore also counted without it. A value “on a cluster” is a hybrid's on the slab, corrected to the named method on a cluster that is cut from it, and so isn't independent of that hybrid's."], "members": [{"member": "0, (*O)₂SiF₂, bond to *O (a back bond)", "note": "Its own record lists a doubt.", "r²SCAN+rVV10": 2.26, "CCSD(T) on a cluster": 2.79, "HSE06-D3(BJ)": 2.48, "rev-vdW-DF2": 1.92, "RPBE": 1.95, "ωB97M-V on a cluster": 2.57}, {"member": "1, (*O)SiF₃, bond to *O (a back bond)", "note": "Its own record lists a doubt.", "r²SCAN+rVV10": 2.13, "CCSD(T) on a cluster": 2.81, "HSE06-D3(BJ)": 2.47, "rev-vdW-DF2": 1.8, "RPBE": 1.89, "ωB97M-V on a cluster": 2.6}], "agreement": {"margin": 0.03, "all methods but CCSD(T) on a cluster and RPBE and ωB97M-V on a cluster": {"on_each_member's_sign": {"agree": 2, "disagree": 0}, "on_each_pair's_order": {"agree": 0, "disagree": 0, "too_close_to_tell": 1}}, "all methods": {"on_each_member's_sign": {"agree": 2, "disagree": 0}, "on_each_pair's_order": {"agree": 0, "disagree": 0, "too_close_to_tell": 1}}, "HSE06-D3(BJ) against r²SCAN+rVV10": {"on_each_member's_sign": {"agree": 2, "disagree": 0}, "on_each_pair's_order": {"agree": 0, "disagree": 0, "too_close_to_tell": 1}, "mean_difference": 0.28, "mean_absolute_difference_as_percent_of_the_mean_size": 12.8, "mean_absolute_difference_in_changes_between_members_as_percent_of_their_mean_size": 92.3}, "rev-vdW-DF2 against r²SCAN+rVV10": {"on_each_member's_sign": {"agree": 2, "disagree": 0}, "on_each_pair's_order": {"agree": 1, "disagree": 0}, "mean_difference": -0.335, "mean_absolute_difference_as_percent_of_the_mean_size": 15.3, "mean_absolute_difference_in_changes_between_members_as_percent_of_their_mean_size": 7.7}, "CCSD(T) on a cluster against r²SCAN+rVV10": {"on_each_member's_sign": {"agree": 2, "disagree": 0}, "on_each_pair's_order": {"agree": 0, "disagree": 0, "too_close_to_tell": 1}, "mean_difference": 0.605, "mean_absolute_difference_as_percent_of_the_mean_size": 27.6, "mean_absolute_difference_in_changes_between_members_as_percent_of_their_mean_size": 115.4}, "RPBE against r²SCAN+rVV10": {"on_each_member's_sign": {"agree": 2, "disagree": 0}, "on_each_pair's_order": {"agree": 1, "disagree": 0}, "mean_difference": -0.275, "mean_absolute_difference_as_percent_of_the_mean_size": 12.5, "mean_absolute_difference_in_changes_between_members_as_percent_of_their_mean_size": 53.8}, "ωB97M-V on a cluster against r²SCAN+rVV10": {"on_each_member's_sign": {"agree": 2, "disagree": 0}, "on_each_pair's_order": {"agree": 0, "disagree": 0, "too_close_to_tell": 1}, "mean_difference": 0.39, "mean_absolute_difference_as_percent_of_the_mean_size": 17.8, "mean_absolute_difference_in_changes_between_members_as_percent_of_their_mean_size": 123.1}}}, {"quantity": "the saddle's energy from the gas, in eV", "methods_and_checks": ["Plane-wave PAW DFT on slabs in VASP 6.6.1, with no zero-point terms. A learned potential proposed the structures, r²SCAN+rVV10 converged them, and any other method is a single point on those. For five abstractions of H from silanes and germane by H or Br atoms in the gas, whose measured activation energies are 0.03 to 0.22 eV, r²SCAN+rVV10 and HSE06-D3(BJ) gave no barrier, and CCSD(T) on r²SCAN+rVV10's paths was 67% too low, so all missed our mark. The highest step of one atom's removal didn't predict the measured activation energies of eight whole etches of Si and SiO₂, and missed our mark. Three of those, all by halogens or their atoms, had a stage for which no path to a stable product was found, and the other five were off by 0.8 eV on average (about 80%). These checks, and any counts of repeated searches, are from calculations in our DFT code, another code. The quickest 26 of 28 steps that were searched afresh in both codes had the same sort of outcome, though in one a search found only a part of the path. Their r²SCAN+rVV10 barriers and other energies differed by a mean 0.018 eV (under 2%), and by at most 0.05 eV but for two reaction energies (0.13 and 0.28 eV), whose searches probably found different products. The other 2 weren't compared. RPBE has no dispersion term, so can put a state that dispersion binds, as it does a large adsorbed molecule, far too high. The methods' agreement is therefore also counted without it. A value “on a cluster” is a hybrid's on the slab, corrected to the named method on a cluster that is cut from it, and so isn't independent of that hybrid's."], "members": [{"member": "0, (*O)₂SiF₂, bond to *O (a back bond)", "note": "Its own record lists a doubt.", "r²SCAN+rVV10": 2.19, "CCSD(T) on a cluster": 2.78, "HSE06-D3(BJ)": 2.46, "rev-vdW-DF2": 1.85, "RPBE": 1.95, "ωB97M-V on a cluster": 2.57}, {"member": "1, (*O)SiF₃, bond to *O (a back bond)", "note": "Its own record lists a doubt.", "r²SCAN+rVV10": 2.04, "CCSD(T) on a cluster": 2.81, "HSE06-D3(BJ)": 2.46, "rev-vdW-DF2": 1.66, "RPBE": 1.89, "ωB97M-V on a cluster": 2.6}], "agreement": {"margin": 0.03, "all methods but CCSD(T) on a cluster and RPBE and ωB97M-V on a cluster": {"on_each_member's_sign": {"agree": 2, "disagree": 0}, "on_each_pair's_order": {"agree": 0, "disagree": 0, "too_close_to_tell": 1}}, "all methods": {"on_each_member's_sign": {"agree": 2, "disagree": 0}, "on_each_pair's_order": {"agree": 0, "disagree": 0, "too_close_to_tell": 1}}, "HSE06-D3(BJ) against r²SCAN+rVV10": {"on_each_member's_sign": {"agree": 2, "disagree": 0}, "on_each_pair's_order": {"agree": 0, "disagree": 0, "too_close_to_tell": 1}, "mean_difference": 0.345, "mean_absolute_difference_as_percent_of_the_mean_size": 16.3, "mean_absolute_difference_in_changes_between_members_as_percent_of_their_mean_size": 100.0}, "rev-vdW-DF2 against r²SCAN+rVV10": {"on_each_member's_sign": {"agree": 2, "disagree": 0}, "on_each_pair's_order": {"agree": 1, "disagree": 0}, "mean_difference": -0.36, "mean_absolute_difference_as_percent_of_the_mean_size": 17.0, "mean_absolute_difference_in_changes_between_members_as_percent_of_their_mean_size": 26.7}, "CCSD(T) on a cluster against r²SCAN+rVV10": {"on_each_member's_sign": {"agree": 2, "disagree": 0}, "on_each_pair's_order": {"agree": 0, "disagree": 0, "too_close_to_tell": 1}, "mean_difference": 0.68, "mean_absolute_difference_as_percent_of_the_mean_size": 32.2, "mean_absolute_difference_in_changes_between_members_as_percent_of_their_mean_size": 120.0}, "RPBE against r²SCAN+rVV10": {"on_each_member's_sign": {"agree": 2, "disagree": 0}, "on_each_pair's_order": {"agree": 1, "disagree": 0}, "mean_difference": -0.195, "mean_absolute_difference_as_percent_of_the_mean_size": 9.2, "mean_absolute_difference_in_changes_between_members_as_percent_of_their_mean_size": 60.0}, "ωB97M-V on a cluster against r²SCAN+rVV10": {"on_each_member's_sign": {"agree": 2, "disagree": 0}, "on_each_pair's_order": {"agree": 0, "disagree": 0, "too_close_to_tell": 1}, "mean_difference": 0.47, "mean_absolute_difference_as_percent_of_the_mean_size": 22.2, "mean_absolute_difference_in_changes_between_members_as_percent_of_their_mean_size": 120.0}}}, {"quantity": "the adsorption energy, in eV", "methods_and_checks": ["Plane-wave PAW DFT on slabs in VASP 6.6.1, with no zero-point terms. A learned potential proposed the structures, r²SCAN+rVV10 converged them, and any other method is a single point on those. For five abstractions of H from silanes and germane by H or Br atoms in the gas, whose measured activation energies are 0.03 to 0.22 eV, r²SCAN+rVV10 and HSE06-D3(BJ) gave no barrier, and CCSD(T) on r²SCAN+rVV10's paths was 67% too low, so all missed our mark. The highest step of one atom's removal didn't predict the measured activation energies of eight whole etches of Si and SiO₂, and missed our mark. Three of those, all by halogens or their atoms, had a stage for which no path to a stable product was found, and the other five were off by 0.8 eV on average (about 80%). These checks, and any counts of repeated searches, are from calculations in our DFT code, another code. The quickest 26 of 28 steps that were searched afresh in both codes had the same sort of outcome, though in one a search found only a part of the path. Their r²SCAN+rVV10 barriers and other energies differed by a mean 0.018 eV (under 2%), and by at most 0.05 eV but for two reaction energies (0.13 and 0.28 eV), whose searches probably found different products. The other 2 weren't compared. RPBE has no dispersion term, so can put a state that dispersion binds, as it does a large adsorbed molecule, far too high. The methods' agreement is therefore also counted without it. A value “on a cluster” is a hybrid's on the slab, corrected to the named method on a cluster that is cut from it, and so isn't independent of that hybrid's."], "members": [{"member": "0, (*O)₂SiF₂, bond to *O (a back bond)", "note": "Its own record lists a doubt.", "r²SCAN+rVV10": -0.06, "CCSD(T) on a cluster": -0.01, "HSE06-D3(BJ)": -0.02, "rev-vdW-DF2": -0.06, "RPBE": 0.05, "ωB97M-V on a cluster": 0.02}, {"member": "1, (*O)SiF₃, bond to *O (a back bond)", "note": "Its own record lists a doubt.", "r²SCAN+rVV10": -0.04, "CCSD(T) on a cluster": 0.0, "HSE06-D3(BJ)": -0.01, "rev-vdW-DF2": -0.04, "RPBE": 0.03, "ωB97M-V on a cluster": 0.03}], "agreement": {"margin": 0.03, "all methods but CCSD(T) on a cluster and RPBE and ωB97M-V on a cluster": {"on_each_member's_sign": {"agree": 0, "disagree": 0, "too_close_to_tell": 2}, "on_each_pair's_order": {"agree": 0, "disagree": 0, "too_close_to_tell": 1}}, "all methods": {"on_each_member's_sign": {"agree": 0, "disagree": 1, "too_close_to_tell": 1}, "on_each_pair's_order": {"agree": 0, "disagree": 0, "too_close_to_tell": 1}}, "HSE06-D3(BJ) against r²SCAN+rVV10": {"on_each_member's_sign": {"agree": 0, "disagree": 0, "too_close_to_tell": 2}, "on_each_pair's_order": {"agree": 0, "disagree": 0, "too_close_to_tell": 1}, "mean_difference": 0.035, "mean_absolute_difference_as_percent_of_the_mean_size": 70.0, "mean_absolute_difference_in_changes_between_members_as_percent_of_their_mean_size": null}, "rev-vdW-DF2 against r²SCAN+rVV10": {"on_each_member's_sign": {"agree": 2, "disagree": 0}, "on_each_pair's_order": {"agree": 0, "disagree": 0, "too_close_to_tell": 1}, "mean_difference": 0.0, "mean_absolute_difference_as_percent_of_the_mean_size": 0.0, "mean_absolute_difference_in_changes_between_members_as_percent_of_their_mean_size": null}, "CCSD(T) on a cluster against r²SCAN+rVV10": {"on_each_member's_sign": {"agree": 0, "disagree": 0, "too_close_to_tell": 2}, "on_each_pair's_order": {"agree": 0, "disagree": 0, "too_close_to_tell": 1}, "mean_difference": 0.045, "mean_absolute_difference_as_percent_of_the_mean_size": 90.0, "mean_absolute_difference_in_changes_between_members_as_percent_of_their_mean_size": null}, "RPBE against r²SCAN+rVV10": {"on_each_member's_sign": {"agree": 0, "disagree": 1, "too_close_to_tell": 1}, "on_each_pair's_order": {"agree": 0, "disagree": 0, "too_close_to_tell": 1}, "mean_difference": 0.09, "mean_absolute_difference_as_percent_of_the_mean_size": 180.0, "mean_absolute_difference_in_changes_between_members_as_percent_of_their_mean_size": null}, "ωB97M-V on a cluster against r²SCAN+rVV10": {"on_each_member's_sign": {"agree": 0, "disagree": 0, "too_close_to_tell": 2}, "on_each_pair's_order": {"agree": 0, "disagree": 0, "too_close_to_tell": 1}, "mean_difference": 0.075, "mean_absolute_difference_as_percent_of_the_mean_size": 150.0, "mean_absolute_difference_in_changes_between_members_as_percent_of_their_mean_size": null}}}, {"quantity": "the reaction energy, in eV", "methods_and_checks": ["Plane-wave PAW DFT on slabs in VASP 6.6.1, with no zero-point terms. A learned potential proposed the structures, r²SCAN+rVV10 converged them, and any other method is a single point on those. For five abstractions of H from silanes and germane by H or Br atoms in the gas, whose measured activation energies are 0.03 to 0.22 eV, r²SCAN+rVV10 and HSE06-D3(BJ) gave no barrier, and CCSD(T) on r²SCAN+rVV10's paths was 67% too low, so all missed our mark. The highest step of one atom's removal didn't predict the measured activation energies of eight whole etches of Si and SiO₂, and missed our mark. Three of those, all by halogens or their atoms, had a stage for which no path to a stable product was found, and the other five were off by 0.8 eV on average (about 80%). These checks, and any counts of repeated searches, are from calculations in our DFT code, another code. The quickest 26 of 28 steps that were searched afresh in both codes had the same sort of outcome, though in one a search found only a part of the path. Their r²SCAN+rVV10 barriers and other energies differed by a mean 0.018 eV (under 2%), and by at most 0.05 eV but for two reaction energies (0.13 and 0.28 eV), whose searches probably found different products. The other 2 weren't compared. RPBE has no dispersion term, so can put a state that dispersion binds, as it does a large adsorbed molecule, far too high. The methods' agreement is therefore also counted without it. A value “on a cluster” is a hybrid's on the slab, corrected to the named method on a cluster that is cut from it, and so isn't independent of that hybrid's."], "members": [{"member": "0, (*O)₂SiF₂, bond to *O (a back bond)", "note": "Its own record lists a doubt.", "r²SCAN+rVV10": 1.79, "CCSD(T) on a cluster": 2.06, "HSE06-D3(BJ)": 1.94, "rev-vdW-DF2": 1.67, "RPBE": 1.72, "ωB97M-V on a cluster": 1.94}, {"member": "1, (*O)SiF₃, bond to *O (a back bond)", "note": "Its own record lists a doubt.", "r²SCAN+rVV10": 2.09, "CCSD(T) on a cluster": 2.2, "HSE06-D3(BJ)": 2.1, "rev-vdW-DF2": 1.77, "RPBE": 0.99, "ωB97M-V on a cluster": 2.13}], "agreement": {"margin": 0.03, "all methods but CCSD(T) on a cluster and RPBE and ωB97M-V on a cluster": {"on_each_member's_sign": {"agree": 2, "disagree": 0}, "on_each_pair's_order": {"agree": 1, "disagree": 0}}, "all methods": {"on_each_member's_sign": {"agree": 2, "disagree": 0}, "on_each_pair's_order": {"agree": 0, "disagree": 1}}, "HSE06-D3(BJ) against r²SCAN+rVV10": {"on_each_member's_sign": {"agree": 2, "disagree": 0}, "on_each_pair's_order": {"agree": 1, "disagree": 0}, "mean_difference": 0.08, "mean_absolute_difference_as_percent_of_the_mean_size": 4.1, "mean_absolute_difference_in_changes_between_members_as_percent_of_their_mean_size": 46.7}, "rev-vdW-DF2 against r²SCAN+rVV10": {"on_each_member's_sign": {"agree": 2, "disagree": 0}, "on_each_pair's_order": {"agree": 1, "disagree": 0}, "mean_difference": -0.22, "mean_absolute_difference_as_percent_of_the_mean_size": 11.3, "mean_absolute_difference_in_changes_between_members_as_percent_of_their_mean_size": 66.7}, "CCSD(T) on a cluster against r²SCAN+rVV10": {"on_each_member's_sign": {"agree": 2, "disagree": 0}, "on_each_pair's_order": {"agree": 1, "disagree": 0}, "mean_difference": 0.19, "mean_absolute_difference_as_percent_of_the_mean_size": 9.8, "mean_absolute_difference_in_changes_between_members_as_percent_of_their_mean_size": 53.3}, "RPBE against r²SCAN+rVV10": {"on_each_member's_sign": {"agree": 2, "disagree": 0}, "on_each_pair's_order": {"agree": 0, "disagree": 1}, "mean_difference": -0.585, "mean_absolute_difference_as_percent_of_the_mean_size": 30.2, "mean_absolute_difference_in_changes_between_members_as_percent_of_their_mean_size": 343.3}, "ωB97M-V on a cluster against r²SCAN+rVV10": {"on_each_member's_sign": {"agree": 2, "disagree": 0}, "on_each_pair's_order": {"agree": 1, "disagree": 0}, "mean_difference": 0.095, "mean_absolute_difference_as_percent_of_the_mean_size": 4.9, "mean_absolute_difference_in_changes_between_members_as_percent_of_their_mean_size": 36.7}}}]}